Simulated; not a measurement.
{"formula": "NiCo4S8", "space_group": "F-43m", "property": "relaxed structure and formation energy", "method": {"name": "r²SCAN", "program": "dft", "known_error": "On magnetic metals in our tests, it missed measured formation enthalpies by 0.08 eV per atom and volumes by 2% on average. Its competing phases and elements may have used any of our builds. Put on one zero, their energies agreed within 0.13 meV per atom in nine of ten, but about one magnetic run in fifty ended in another state."}, "notes": ["A learned potential took the relaxation's first steps, and DFT finished it. No distortion of lower symmetry was looked for, except any that an order of spins or orbitals brings, so the crystal may be unstable against one.", "The hull is built from a list of measured and predicted phases of these elements, in the same method. Most of those were relaxed by a learned potential and then loosely by DFT, which in a few left the potential's cell as it was.", "In our tests the cohesive energies of 22 transition metals missed by 0.4 eV per atom on average, and a compound carries its elements' errors in proportion.", "The states at the Fermi level are averaged over about 0.1 eV.", "A label such as S1 counts that element's sites, in the structure's order.", "Our list of phases has no other structure of this formula, so none was compared.", "Without a U, r²SCAN can turn an insulating sulfide or selenide with moments into a metal, as r²SCAN did GaV₄S₈ in our tests, though most such metals had no gap in HSE06 either."], "caution": "Some of these results are doubtful; see the notes after them.", "values": {"formation_energy_eV_per_atom": -0.451, "energy_above_hull_meV_per_atom": 52, "cohesive_energy_eV_per_atom": 4.08, "band_gap_eV": 0.0, "states_at_fermi_level_per_eV_per_atom": 0.43, "unenhanced_sommerfeld_coefficient_mJ_per_K2_per_mol_of_atoms": 1.01, "density_g_per_cm3": 4.53, "volume_Å3_per_atom": 15.55, "magnetic_order": "antiferromagnetic", "kind_of_order_is_decided_in_this_method": false, "net_moment_μB_per_formula_unit": 0.0, "dimensions_of_bonding": 3, "is_polar": false, "nearest_neighbours_Å": {"Ni–S": 2.16, "Co–S": 2.2}, "neighbours": {"Ni": "4 S at 2.16 Å [NiS₄ tetrahedron]", "Co": "6 S (3 at 2.20 and 3 at 2.28 Å) [CoS₆ octahedron, angles 84 to 95°]", "S1": "1 Ni at 2.16 Å and 3 Co at 2.28 Å", "S2": "3 Co at 2.20 Å"}, "shortest_distances_of_other_pairs_Å": {"Co–Co": 3.21, "Ni–Co": 3.87}, "lowest_mixture_of_other_formulas": [{"formula": "NiCo2S4", "space_group": "Fd-3m", "share_of_atoms": 0.538, "formation_energy_eV_per_atom": -0.539, "structure_is_from": "the Materials Project"}, {"formula": "CoS2", "space_group": "Pa-3", "share_of_atoms": 0.462, "formation_energy_eV_per_atom": -0.46, "structure_is_from": "the Materials Project"}], "energy_above_that_mixture_meV_per_atom": 52}, "structure": {"cell": {"a": 9.316}, "sites": [["Ni", "4a", 0, 0, 0], ["Co", "16e", 0.3782, 0.3782, 0.3782], ["S", "16e", 0.134, 0.134, 0.134], ["S", "16e", 0.6146, 0.6146, 0.6146]], "relaxed_in": "r²SCAN", "before_relaxation": {"source": "a calculated one from the Alexandria database", "space_group": "F-43m", "cell": {"a": 9.344}, "sites": [["Ni", "4a", 0, 0, 0], ["Co", "16e", 0.3788, 0.3788, 0.3788], ["S", "16e", 0.1343, 0.1343, 0.1343], ["S", "16e", 0.6151, 0.6151, 0.6151]]}}, "notes_on_the_results": {"notes": ["Through its 4 S, Ni shares corners with 12 Co. Through its 6 S, Co shares edges with 6 Co, and corners with 3 Ni.", "The formation energy is relative to ferromagnetic fcc Ni, ferromagnetic fcc Co (lower in r²SCAN than its usual form) and orthorhombic S₈.", "The magnetic order is undecided, since the lowest states are too close to rank with confidence. Only some starts reach its moments, and DFT often gives such a metal moments that the real one lacks, so this one's may not be real."]}, "run_times": {"relaxation_and_ground_state": ["The learned potential PET-OMat, first guess at the structure, which DFT may not use (13 atoms): 9 s on 4 vCPUs (AMD EPYC).", "r²SCAN single point, 11 runs: from 10 s (13 atoms, 6×6×6 k-mesh, light settings) to 36 s (26 atoms, 49 k-points, spin-polarised, light settings) on 4 vCPUs (AMD EPYC), summing to 3.2 min.", "r²SCAN single point, 16 runs (spin-polarised): from 19 s (13 atoms, 6×6×6 k-mesh, light settings) to 87 s (26 atoms, 108 k-points, light settings) on 16 vCPUs (AMD EPYC), summing to 9.6 min.", "r²SCAN relaxation, 2 runs (13 atoms, 6×6×6 k-mesh): 16 s (5 steps) and 18 s (6 steps) on 4 vCPUs (AMD EPYC).", "r²SCAN relaxation, 3 runs (26 atoms, spin-polarised): from 36 s (108 k-points, 5 steps) to 1.8 min (256 k-points, 2 steps) on 16 vCPUs (AMD EPYC), summing to 4.1 min.", "r²SCAN single point with band energies (26 atoms, 256 k-points, bands at 68 k-points, spin-polarised): 2.4 min on 16 vCPUs (AMD EPYC).", "Together these used 4.6 vCPU-hours."]}}